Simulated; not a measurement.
{"formula": "TiNb6Au", "space_group": "Amm2", "property": "relaxed structure and formation energy", "method": {"name": "r²SCAN", "program": "our DFT code", "known_error": "On alloys and other crystals with few anions or none in our tests, it missed measured formation enthalpies by 0.05 eV per atom and volumes by 1.5% on average. Its competing phases and elements may have used any of our builds. Put on one zero, their energies agreed within 0.13 meV per atom in nine of ten, but about one magnetic run in fifty ended in another state."}, "notes": ["A learned potential took the relaxation's first steps, and DFT finished it. No distortion of lower symmetry was looked for, except any that an order of spins or orbitals brings, so the crystal may be unstable against one.", "The values with spin–orbit coupling rest on a further run, with no atom moved. All the others leave it out. In our tests on six compounds, our DFT code and VASP differed by 0.01 eV per atom on average in the coupling's effect on the formation energy.", "The hull is built from a list of measured and predicted phases of these elements, in the same method. Most of those were relaxed by a learned potential and then loosely by DFT, which in a few left the potential's cell as it was.", "In our tests the cohesive energies of 22 transition metals missed by 0.4 eV per atom on average, and a compound carries its elements' errors in proportion.", "The states at the Fermi level are averaged over about 0.1 eV.", "A label such as Nb1 counts that element's sites, in the structure's order.", "The formation energy is relative to ω-Ti (lower in r²SCAN than its usual form), bcc Nb and fcc Au.", "Our list of phases has no other structure of this formula, so none was compared."], "structure": {"cell": {"a": 3.343, "b": 9.213, "c": 9.19}, "sites": [["Ti", "2a", 0, 0, 0], ["Nb", "2a", 0, 0, 0.492], ["Nb", "2b", 0.5, 0, 0.242], ["Nb", "4d", 0, 0.2433, 0.2478], ["Nb", "4e", 0.5, 0.2473, 0.4968], ["Au", "2b", 0.5, 0, 0.7522]], "relaxed_in": "r²SCAN", "before_relaxation": {"source": "a calculated one from the Alexandria database", "space_group": "Amm2", "cell": {"a": 3.357, "b": 9.26, "c": 9.238}, "sites": [["Ti", "2a", 0, 0, 0], ["Nb", "2a", 0, 0, 0.4918], ["Nb", "2b", 0.5, 0, 0.2416], ["Nb", "4d", 0, 0.2435, 0.2477], ["Nb", "4e", 0.5, 0.248, 0.4966], ["Au", "2b", 0.5, 0, 0.7523]]}}, "values": {"formation_energy_eV_per_atom": -0.102, "energy_above_hull_meV_per_atom": 25, "cohesive_energy_eV_per_atom": 5.94, "band_gap_eV": 0.0, "states_at_fermi_level_per_eV_per_atom": 0.77, "unenhanced_sommerfeld_coefficient_mJ_per_K2_per_mol_of_atoms": 1.81, "density_g_per_cm3": 9.41, "volume_Å3_per_atom": 17.69, "magnetic_order": "none", "formation_energy_with_spin_orbit_eV_per_atom": -0.114, "band_gap_with_spin_orbit_eV": 0.0, "states_at_fermi_level_with_spin_orbit_per_eV_per_atom": 0.77, "dimensions_of_bonding": 3, "is_polar": true, "nearest_neighbours_Å": {"Ti–Nb": 2.78, "Nb–Nb": 2.8, "Ti–Au": 2.82}, "neighbours": {"Ti": "10 Nb at 2.78 to 3.31 Å, 2 Au at 2.82 Å and 2 Ti at 3.34 Å", "Nb1": "12 Nb at 2.83 to 3.34 Å and 2 Au at 2.92 Å", "Nb2": "2 Ti at 2.78 Å and 12 Nb (6 at 2.80 to 2.84 and 6 at 3.24 to 3.34 Å)", "Nb3": "10 Nb at 2.80 to 3.34 Å, 2 Au at 2.90 Å and 2 Ti at 3.20 and 3.31 Å", "Nb4": "10 Nb (6 at 2.83 to 2.85 and 4 at 3.24 to 3.34 Å), 2 Ti at 2.87 Å and 2 Au at 3.24 and 3.27 Å", "Au": "2 Ti at 2.82 Å, 10 Nb at 2.90 to 3.27 Å and 2 Au at 3.34 Å"}, "lowest_mixture_of_other_formulas": [{"formula": "Nb7Au", "space_group": "P4/mmm", "share_of_atoms": 0.333, "formation_energy_eV_per_atom": -0.079, "structure_is_by_analogy": true}, {"formula": "Ti3Nb3Au2", "space_group": "R32", "share_of_atoms": 0.333, "formation_energy_eV_per_atom": -0.301, "structure_is_by_analogy": true}, {"formula": "Nb", "share_of_atoms": 0.333}], "energy_above_that_mixture_meV_per_atom": 25}, "notes_on_the_results": {"notes": ["No lower state came from starting with parallel or opposed spins."]}, "run_times": {"relaxation_and_ground_state": ["The learned potential PET-MAD, first guess at the structure, which DFT may not use (8 atoms): 10 s on 4 vCPUs (AMD EPYC).", "Our DFT code, r²SCAN single point, 7 runs (8 atoms): from 12 s (216 k-points, light settings) to 29 s (640 k-points) on 4 vCPUs (AMD EPYC), summing to 2.1 min.", "Our DFT code, r²SCAN single point, 4 runs (16 atoms, spin-polarised, light settings): from 13 s (108 k-points) to 22 s (112 k-points) on 16 vCPUs (AMD EPYC), summing to 68 s.", "Our DFT code, r²SCAN relaxation, 2 runs (8 atoms): 14 s (252 k-points, 6 steps) and 18 s (640 k-points, 5 steps) on 16 vCPUs (AMD EPYC).", "Our DFT code, r²SCAN single point with band energies (8 atoms, 288 k-points, bands at 247 k-points): 11 s on 16 vCPUs (AMD EPYC).", "Our DFT code, r²SCAN single point with density of states (8 atoms, 225 k-points, 1,800-point k-mesh for the density of states): 15 s on 16 vCPUs (AMD EPYC).", "Our DFT code, r²SCAN+SOC single point with density of states (8 atoms, 225 k-points, 1,800-point k-mesh for the density of states): 46 s on 16 vCPUs (AMD EPYC).", "Together these used 55 vCPU-minutes."]}}